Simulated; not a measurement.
{"formula": "Li2P2S6", "space_group": "C2/m", "property": "Seebeck coefficient against doping and temperature", "of": {"carriers": "holes"}, "method": {"name": "Boltzmann equation at a constant relaxation time, on HSE06's bands with spin–orbit coupling, as our own script fitted them to its levels and r²SCAN's", "program": "The DFT code and BoltzTraP2 26.3.1", "known_error": "In our only tests with gaps over 1 eV in r²SCAN, on three oxides and TiCoSb, whose gaps reach 2.2 eV, it fell short of all 14 measured coefficients, typically by a third."}, "notes": ["BoltzTraP2 interpolated the bands from 324 k-points that symmetry leaves distinct, and misses further points near the edges by about 1 meV.", "Each mass is that of one parabolic band with as many holes and the same conductivity or Seebeck coefficient.", "The values without an axis are for grains of all orientations side by side. In so low a symmetry the axes are the conductivity's principal ones, which are found anew at each doping and temperature.", "While one sign of carrier conducts, the coefficient depends on how the relaxation time changes with energy, and not on its length. The second set of values has scattering in proportion to the density of states, which in doped crystals missed measurements by more, nearly always falling short, and sometimes had the wrong sign.", "Doping only moves the Fermi level in the static crystal's bands, which is crude at 10²¹ per cm³. Phonon drag and polarons are left out, and whether the crystal can be so doped or so heated isn't calculated.", "The remaining notes are on the crystal's structure and ground state.", "The gap in r²SCAN is typically 20 to 30% too narrow, by our tests."], "caution": "Some of these results are doubtful; see the notes after them.", "structure": {"cell": {"a": 11.231, "b": 7.065, "c": 6.61, "beta": 125.88}, "sites": [["Li", "4g", 0, 0.2423, 0], ["P", "4i", 0.1519, 0, 0.5769], ["S", "4h", 0, 0.2205, 0.5], ["S", "4i", 0.1943, 0, 0.3226], ["S", "4i", 0.3199, 0, 0.9344]], "relaxed_in": "r²SCAN", "starting_structure": "a measured one from the Crystallography Open Database"}, "values": {"net_doping_per_cm3": [1e+18, 1e+19, 1e+20, 1e+21], "seebeck_coefficient_microvolt_per_K": {"300 K": [559, 364, 194, 86], "600 K": [698, 500, 309, 144], "900 K": [759, 561, 365, 180]}, "seebeck_coefficient_with_scattering_by_density_of_states_microvolt_per_K": {"300 K": [472, 276, 97, 42], "600 K": [586, 389, 200, 70], "900 K": [661, 463, 269, 105]}, "seebeck_coefficient_by_axis_microvolt_per_K": {"best conducting": {"300 K": [562, 367, 201, 89], "600 K": [702, 505, 313, 140], "900 K": [756, 558, 361, 171]}, "second": {"300 K": [530, 334, 154, 98], "600 K": [727, 529, 335, 163], "900 K": [783, 585, 388, 200]}, "third": {"300 K": [593, 398, 224, 49], "600 K": [649, 451, 261, 121], "900 K": [735, 537, 343, 180]}}, "conductivity_over_relaxation_time_1e18_per_ohm_m_s": {"300 K": [0.024, 0.24, 2.3, 19], "600 K": [0.02, 0.2, 1.9, 17], "900 K": [0.017, 0.16, 1.6, 15]}, "conductivity_over_relaxation_time_by_axis_1e18_per_ohm_m_s": {"best conducting": {"300 K": [0.042, 0.42, 4.0, 37], "600 K": [0.036, 0.36, 3.6, 32], "900 K": [0.03, 0.3, 3.0, 27]}, "second": {"300 K": [0.018, 0.18, 1.6, 12], "600 K": [0.013, 0.13, 1.3, 12], "900 K": [0.012, 0.12, 1.2, 11]}, "third": {"300 K": [0.012, 0.12, 1.3, 6.7], "600 K": [0.011, 0.11, 0.98, 6.2], "900 K": [0.0074, 0.073, 0.71, 5.6]}}, "fermi_level_below_the_valence_band_top_eV": {"300 K": [-0.1, -0.04, 0.04, 0.15], "600 K": [-0.27, -0.15, -0.03, 0.13], "900 K": [-0.48, -0.3, -0.12, 0.09]}, "conductivity_mass_in_electron_masses": {"300 K": [1.2, 1.2, 1.2, 1.5], "600 K": [1.4, 1.4, 1.5, 1.7], "900 K": [1.7, 1.7, 1.7, 1.9]}, "seebeck_mass_in_electron_masses": {"300 K": [1.7, 1.7, 2.0, 3.0], "600 K": [2.4, 2.5, 2.5, 2.9], "900 K": [2.6, 2.6, 2.6, 2.7]}, "highest_power_factor_over_relaxation_time_1e10_W_per_m_K2_s": {"300 K": 15, "600 K": 35, "900 K": 47}, "doping_at_that_power_factor_per_cm3": {"300 K": 7e+20, "600 K": 9e+20, "900 K": 1e+21}, "seebeck_coefficient_at_that_power_factor_microvolt_per_K": {"300 K": 106, "600 K": 149, "900 K": 180}, "gap_of_these_bands_eV": 2.87}, "ground_state": {"method": "r²SCAN", "program": "dft", "energy_above_hull_meV_per_atom": 16, "magnetic_order": "none"}, "notes_on_the_results": {"notes": ["The bands are r²SCAN's, corrected by a fit to HSE06's own levels at 58 k-points. Near the edges the fit misses a point that is left out of it by about 3 meV, on average.", "The bands have a gap of 2.87 eV, against a gap of 2.12 eV in r²SCAN with spin–orbit coupling.", "Within 0.3 eV of their top, the valence bands have maxima at Γ (one valley), at a point near k = (0, 0.58, 0) (2 valleys, 0.08 eV lower), at a point near k = (0.01, 0.29, −0.01) (2 valleys, 0.23 eV lower) and at a point near k = (0.42, 0, −0.28) (2 valleys, 0.24 eV lower). Here k is in the reciprocal axes of the conventional cell. Valleys with a barrier of under 15 meV between them count as one.", "The highest power factor is sought among the dopings of 10¹⁷ to 10²¹ per cm³ that give the coefficient the carriers' own sign, and leave the Fermi level within 0.5 eV of the gap. At 900 K it is still rising at one of those limits."]}, "run_times": {"this_property": ["r²SCAN+SOC single point with band energies, 7 runs (10 atoms, 48 k-points): from 5 s (bands at 7 k-points) to 29 s (bands at 144 k-points) on 16 vCPUs (AMD EPYC), summing to 95 s.", "Gaussian-process model of a hybrid's correction to the bands, 3 runs: 1 s each on 4 vCPUs (Intel Xeon), summing to 3 s.", "HSE06+SOC single point with band energies, 2 runs (10 atoms, 3×3×3 k-mesh, light settings): 44 s (bands at 20 k-points) and 62 s (bands at 28 k-points) on 16 vCPUs (AMD EPYC).", "BoltzTraP2, band interpolation and Boltzmann transport (10 atoms, 8 bands, 324 irreducible k-points): 6 s on 4 vCPUs (Intel Xeon).", "BoltzTraP2, band interpolation and search for valleys (10 atoms, 8 bands, 324 irreducible k-points): 3 s on 4 vCPUs (Intel Xeon).", "Together these used 54 vCPU-minutes."]}}